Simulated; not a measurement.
{"formula": "C10H8N2O8", "space_group": "P2_1/c", "property": "band gap", "method": {"name": "HSE06, without phonons or spin–orbit coupling, but for the values that name the coupling", "program": "dft", "known_error": ""}, "notes": ["Coordinates of k are in the reciprocal axes of the conventional cell."], "values": {"band_gap_eV": 2.99, "gap_type": "indirect", "valence_top_at": "zone-boundary point k = (0.5, 0, 0)", "conduction_bottom_at": "Γ", "least_direct_gap_eV": 3.03, "least_direct_gap_at": "Γ", "band_gap_with_spin_orbit_eV": 2.99}, "structure": {"cell": {"a": 6.757, "b": 10.095, "c": 7.948, "beta": 108.66}, "sites": [["C", "4e", 0.0565, 0.1272, 0.4824], ["C", "4e", 0.1002, 0.6098, 0.9421], ["C", "4e", 0.1532, 0.2482, 0.9473], ["C", "4e", 0.1525, 0.0212, 0.4264], ["C", "4e", 0.3128, 0.075, 0.3548], ["H", "4e", 0.1759, 0.6923, 0.9], ["H", "4e", 0.2491, 0.5255, 0.43], ["H", "4e", 0.3976, 0.5784, 0.3295], ["H", "4e", 0.526, 0.1617, 0.9152], ["O", "4e", 0.1137, 0.1339, 0.972], ["O", "4e", 0.3193, 0.605, 0.4082], ["O", "4e", 0.4182, 0.2047, 0.8087], ["O", "4e", 0.4282, 0.0169, 0.2901], ["N", "4e", 0.307, 0.211, 0.3767]], "relaxed_in": "r²SCAN+rVV10", "starting_structure": "a measured one from the Crystallography Open Database"}, "ground_state": {"method": "r²SCAN+rVV10", "program": "dft", "energy_above_hull_meV_per_atom": 277, "band_gap_eV": 2.06, "magnetic_order": "none"}, "notes_on_the_results": {"notes": ["Spin–orbit coupling doesn't change the gap in r²SCAN on this structure, and so is taken not to change HSE06's.", "The remaining notes are on the crystal's structure and ground state.", "Its volume ends 6% smaller than in the measured structure from which it began. The calculation leaves out thermal and zero-point expansion."]}, "run_times": {"this_property": ["HSE06 single point with band energies (56 atoms, 24 k-points, bands at 4 k-points): 26 s on 32 vCPUs (Intel Xeon).", "r²SCAN single point, 2 runs (56 atoms): 5 s (20 k-points) and 13 s (90 k-points) on 16 vCPUs (AMD EPYC).", "r²SCAN single point with band energies, 2 runs (56 atoms, 20 k-points): 8 s (bands at 18 k-points) and 13 s (bands at 60 k-points) on 16 vCPUs (AMD EPYC).", "r²SCAN+SOC single point with band energies (56 atoms, 20 k-points, with a search for the band edges over many further k-points): 16 s on 16 vCPUs (AMD EPYC).", "Together these used 29 vCPU-minutes.", "Of these, the runs added for a study of the band edges with spin–orbit coupling (methods run: r²SCAN, r²SCAN+SOC) used 15 vCPU-minutes.", "A calculation may also rest on runs that weren't added for it."]}}